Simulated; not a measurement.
{"formula": "Eu2YbTaO6", "space_group": "C2/m", "property": "electric field gradients and quadrupole couplings", "method": {"name": "r²SCAN", "program": "dft", "known_error": "In our tests on 74 crystals, none a known magnet or with a U, 83 quadrupole couplings lay typically 10% from the measured ones, but small ones can be far off, and in four salts with nearly degenerate d orbitals Fe's Mössbauer splittings were mostly 1.6 to 3 times too large."}, "notes": ["The gradients are for atoms at rest. Vzz is the tensor's principal value of largest size. A coupling is the size of eQVzz/h, for the isotope's tabulated quadrupole moment Q (Stone, IAEA, INDC(NDS)-0833, 2021). A site's number counts its element's sites in the structure's order.", "Spin–orbit coupling is left out, which can move the gradients at and beside Eu, Yb and Ta. In our tests it moved some heavy elements' by next to nothing, and Bi's in Bi₂Se₃ by over half.", "We haven't compared a gradient at Eu with measurement, so the known error doesn't cover it.", "The gradients are those of the magnetic state, whose order, uneven filling of the orbitals or slight distortion can give a site a gradient or an asymmetry that the structure's symmetry forbids. Where it makes a site's atoms differ, the largest is given. An NQR line leaves out the hyperfine field of that order, which would split it.", "The remaining notes are on the crystal's structure and ground state.", "r²SCAN can make the volume of a compound of divalent Eu 5% too small. r²SCAN binds trivalent Yb too weakly, by about 0.6 eV for each Yb atom beyond its usual error, and divalent YbCl₂ by 0.4, in our tests against measurement. It also puts Yb's filled 4f levels too high, which narrows the gap of a compound of divalent Yb or closes it.", "r²SCAN can give a metal moments that are too large, or that the real one lacks, and can choose the wrong order."], "caution": "Some of these results are doubtful; see the notes after them.", "values": {"sites": {"Eu": {"Vzz_1e21_V_per_m2": -13.7, "asymmetry": 0.62, "isotope": "151Eu", "quadrupole_coupling_size_MHz": 299, "highest_NQR_line_MHz": 84.1}, "Yb": {"Vzz_1e21_V_per_m2": null}, "Ta": {"Vzz_1e21_V_per_m2": -4.86, "asymmetry": 0.53, "isotope": "181Ta", "quadrupole_coupling_size_MHz": 373, "highest_NQR_line_MHz": 77.6}, "O1": {"Vzz_1e21_V_per_m2": 1.34, "asymmetry": 0.78, "Vzz_axis": "along b", "isotope": "17O", "quadrupole_coupling_size_MHz": 0.83, "highest_NQR_line_MHz": 0.228}, "O2": {"Vzz_1e21_V_per_m2": 1.13, "asymmetry": 0.44, "Vzz_axis": "at 79° to its shortest bond (to Ta)", "isotope": "17O", "quadrupole_coupling_size_MHz": 0.701, "highest_NQR_line_MHz": 0.203}}}, "structure": {"cell": {"a": 9.956, "b": 5.796, "c": 5.831, "beta": 124.69}, "sites": [["Eu", "4i", 0.2477, 0, 0.7283], ["Yb", "2a", 0, 0, 0], ["Ta", "2d", 0, 0.5, 0.5], ["O", "4i", 0.2689, 0, 0.1648], ["O", "8j", 0.0597, 0.2605, 0.3274]], "relaxed_in": "r²SCAN", "starting_structure": "a calculated one from the Alexandria database"}, "ground_state": {"method": "r²SCAN", "program": "dft", "energy_above_hull_meV_per_atom": 18, "magnetic_order": "ferrimagnetic", "kind_of_order_is_decided_in_this_method": false}, "notes_on_the_results": {"notes": ["In 10²¹ V/m², Vzz comes out as −7.06 (asymmetry 0.46) at Yb. That isn't given as a value, since the f shell may be partly filled, and this calculation can't be relied on for which of its orbitals are filled.", "By Löwdin's projections, O1's p orbital along the axis of Vzz holds 1.64 electrons, and the two across it 1.66 each on average; O2's p orbital along the axis of Vzz holds 1.64 electrons, and the two across it 1.66 each on average. These counts move charge from anions to cations, so they compare only between sites with like neighbours, and to about 0.03 electron. In our tests an imbalance of under 0.2 electron followed the gradient poorly.", "At Eu and Ta, a coarser mesh of k-points may change the gradient by up to a quarter, or by 0.04 × 10²¹ V/m² where it is small.", "The remaining notes are on the crystal's structure and ground state.", "The crystal lies 18 meV per atom above another structure of this formula, one built by analogy with a form of Sr₂YbTaO₆, in space group P2_1/c.", "The magnetic order is undecided, since the lowest states are too close to rank with confidence.", "r²SCAN puts europium's filled 4f states too high, which often closes a gap, and then makes its magnetic order unreliable. In that functional the crystal's electrons nearly fill whole bands, so the real one may well be a semiconductor.", "Spin–orbit coupling takes the ground state's density of states at the Fermi level from 1.17 to 1.45 per eV per atom. So large a change may come from a sharp peak, and is then unreliable."]}, "run_times": {"this_property": ["r²SCAN single point with electric field gradients, 2 runs (10 atoms, spin-polarised): 2.4 min (11×11×11 k-mesh) and 15 min (14×14×14 k-mesh) on 16 vCPUs.", "r²SCAN single point (10 atoms, 800 k-points, spin-polarised): 2.1 min on 16 vCPUs (AMD EPYC).", "Together these used 5.2 vCPU-hours."]}}